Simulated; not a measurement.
{"series": "Loss of SMe from Y(SMe)Z2 as a radical, in the gas", "what_changes": "the ligand Z, which stays", "about": "These values are gathered from the members' own records, and the series may have further members that aren't given here. A pair of members is compared in the methods that have both. The methods disagree on it if two put it in opposite orders, each by more than any stated margin, and it's otherwise too close to tell if one is within that margin. Signs are counted likewise. A percentage is null where the mean size is within the margin. Agreement between methods doesn't show that they're right.", "quantities": [{"quantity": "the reaction's enthalpy at 298 K, in kJ/mol", "methods_and_checks": ["Single points, in Gaussian bases, on PBE0-D3(BJ) structures, with shared vibrational and spin–orbit terms. CCSD(T) is in a triple-zeta basis, with MP2's correction to quadruple zeta. A member may never have been made. The check that follows covers only the members that are marked as within it. On 30 measured transition metals' bond enthalpies (nearly all to F, Cl or methyl, and none of them to Zr or Hf), ωB97M-V is off by a mean of 18 kJ/mol (4.8%), and passes the marks that were set beforehand."], "members": [{"member": "YCp2(SMe) (Z = Cp)", "note": "The DFT code warned of YCp2 in CCSD(T) (large singles), so that method's value is less sure.", "ωB97M-V": 387.4, "PBE0-D3(BJ)": 374.5, "r²SCAN-D4": 372.8, "ωB97M(2)": 379.2, "CCSD(T)": 385.0}, {"member": "YCl2(SMe) (Z = Cl)", "ωB97M-V": 364.3, "PBE0-D3(BJ)": 355.7, "r²SCAN-D4": 355.9, "ωB97M(2)": 355.5, "CCSD(T)": 362.5}, {"member": "Y(SMe)3 (Z = SMe, methanethiolato)", "ωB97M-V": 376.4, "PBE0-D3(BJ)": 368.1, "r²SCAN-D4": 366.7, "ωB97M(2)": 366.9, "CCSD(T)": 372.9}], "agreement": {"margin": 4.0, "all methods": {"on_each_member's_sign": {"agree": 3, "disagree": 0}, "on_each_pair's_order": {"agree": 3, "disagree": 0}}, "PBE0-D3(BJ) against ωB97M-V": {"on_each_member's_sign": {"agree": 3, "disagree": 0}, "on_each_pair's_order": {"agree": 3, "disagree": 0}, "mean_difference": -9.93, "mean_absolute_difference_as_percent_of_the_mean_size": 2.6, "mean_absolute_difference_in_changes_between_members_as_percent_of_their_mean_size": 19.9}, "r²SCAN-D4 against ωB97M-V": {"on_each_member's_sign": {"agree": 3, "disagree": 0}, "on_each_pair's_order": {"agree": 3, "disagree": 0}, "mean_difference": -10.9, "mean_absolute_difference_as_percent_of_the_mean_size": 2.9, "mean_absolute_difference_in_changes_between_members_as_percent_of_their_mean_size": 26.8}, "ωB97M(2) against ωB97M-V": {"on_each_member's_sign": {"agree": 3, "disagree": 0}, "on_each_pair's_order": {"agree": 3, "disagree": 0}, "mean_difference": -8.83, "mean_absolute_difference_as_percent_of_the_mean_size": 2.3, "mean_absolute_difference_in_changes_between_members_as_percent_of_their_mean_size": 5.6}, "CCSD(T) against ωB97M-V": {"on_each_member's_sign": {"agree": 3, "disagree": 0}, "on_each_pair's_order": {"agree": 3, "disagree": 0}, "mean_difference": -2.57, "mean_absolute_difference_as_percent_of_the_mean_size": 0.7, "mean_absolute_difference_in_changes_between_members_as_percent_of_their_mean_size": 7.4}}}, {"quantity": "the length of the bond that breaks, in Å", "methods_and_checks": ["Relaxed in PBE0-D3(BJ), in the DFT code. On 33 measured gas-phase bond lengths, PBE0-D3(BJ) is off by a mean of 0.009 Å (0.5%), and passes the marks that were set beforehand."], "members": [{"member": "YCp2(SMe) (Z = Cp)", "PBE0-D3(BJ)": 2.574}, {"member": "YCl2(SMe) (Z = Cl)", "PBE0-D3(BJ)": 2.51}, {"member": "Y(SMe)3 (Z = SMe, methanethiolato)", "PBE0-D3(BJ)": 2.531}]}]}